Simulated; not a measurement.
{"formula": "Nb2NiP", "space_group": "P2_1/m", "property": "orbital make-up of the electronic states", "method": {"name": "r²SCAN, with Löwdin's projections of the states", "program": "our DFT code", "known_error": "In our tests on 61 crystals, our DFT code and VASP agreed within 0.05 eV on a centre and 1 point on a share nine times in ten, but another choice of orbitals often changes a share by 10 to 60% of itself, and typically moves a centre by 0.1 eV, or by 0.3 for an early metal's d and 0.7 for a metal's p."}, "notes": ["Our DFT code projects the states on free atoms' orbitals, made orthogonal by Löwdin's method, and our own script averages over energy, so counts and shares are approximate.", "A shell's centre is the mean energy of the middle 80% of its filled states, over all its element's atoms, and its marks are the means around their 10% and 90% points. Its count includes its share of the bonds, so a formally empty shell has one too.", "Energies are from the Fermi level, and states are counted down to −12 eV, or −17 for Nb 4d and P 3p. A shell may have gaps between its marks, so its centre is a mean and needn't be a level. Weight in a distant band can pull a mark far out, and the centre too.", "Densities of states are of both spins, and are converged to about 5%, except beside narrow peaks and in dips. Those at the Fermi level are averaged over about 0.1 eV, so beside a steep edge they take in its tail.", "The rest of the states lies in shells that aren't named, such as most elements' outer s, or in no orbital, as between the atoms. Most metals' empty p shells aren't projected on, so their neighbours' counts and shares take in part of that weight."], "values": {"filled_shells": {"Nb 4d": {"electrons_per_atom": 4.3, "centre_eV": -2.63, "lower_mark_eV": -6.3, "upper_mark_eV": -0.6}, "Ni 3d": {"electrons_per_atom": 8.7, "centre_eV": -2.6, "lower_mark_eV": -4.3, "upper_mark_eV": -1.0}, "P 3p": {"electrons_per_atom": 3.6, "centre_eV": -5.14, "lower_mark_eV": -6.8, "upper_mark_eV": -1.8}}, "states_at_the_fermi_level_per_eV_per_atom": 0.53, "mean_states_per_eV_per_atom_in_ranges_from_the_fermi_level": {"−1.5 to 0 eV": 0.8, "−0.3 to 0 eV": 0.54, "0 to 0.3 eV": 0.55, "0 to 1.5 eV": 0.5}, "shares_at_the_fermi_level_percent": {"Nb 4d": 65, "Ni 3d": 27, "P 3p": 3, "the rest": 5}, "states_at_the_fermi_level_per_eV_per_atom_of_its_element": {"Nb 4d": 0.68, "Ni 3d": 0.58, "P 3p": 0.063}}, "structure": {"cell": {"a": 5.009, "b": 3.507, "c": 7.008, "beta": 110.08}, "sites": [["Nb", "2e", 0.1914, 0.25, 0.4255], ["Nb", "2e", 0.1985, 0.25, 0.9241], ["Ni", "2e", 0.6401, 0.25, 0.7829], ["P", "2e", 0.6396, 0.25, 0.2841]], "relaxed_in": "r²SCAN", "starting_structure": "a calculated one from the Alexandria database"}, "ground_state": {"method": "r²SCAN", "program": "our DFT code", "energy_above_hull_meV_per_atom": 0, "magnetic_order": "none"}, "notes_on_the_results": {"notes": ["Within 1.5 eV of the Fermi level the density of states, per eV and atom and averaged over about 0.1 eV, is highest (1.15) at −1.20 eV. Within 1.5 eV of the Fermi level it is lowest (0.31) at +0.60 eV."]}, "run_times": {"this_property": ["Our DFT code, r²SCAN single point with density of states (8 atoms, 480 k-points, 2,660-point k-mesh for the density of states): 28 s on 16 vCPUs (AMD EPYC)."]}}